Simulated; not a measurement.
{"formula": "Sc4Ga3Al", "space_group": "Pmm2", "property": "relaxed structure and formation energy", "method": {"name": "r²SCAN", "program": "dft", "known_error": "On alloys and other crystals with few anions or none in our tests, it missed measured formation enthalpies by 0.05 eV per atom and volumes by 1.5% on average. Its competing phases and elements may have used any of our builds. Put on one zero, their energies agreed within 0.13 meV per atom in nine of ten, but about one magnetic run in fifty ended in another state."}, "notes": ["The hull is built from a list of measured and predicted phases of these elements, in the same method. Most of those were relaxed by a learned potential and then loosely by DFT, which in a few left the potential's cell as it was.", "In our tests the cohesive energies of 22 transition metals missed by 0.4 eV per atom on average, and a compound carries its elements' errors in proportion.", "The states at the Fermi level are averaged over about 0.1 eV.", "A label such as Sc1 counts that element's sites, in the structure's order.", "The formation energy is relative to hcp Sc (ferromagnetic in r²SCAN, unlike the real metal; the moments lower that metal by about 40 meV per Sc atom), α-Ga and fcc Al.", "Our list of phases has no other structure of this formula, so none was compared."], "caution": "Some of these results are doubtful; see the notes after them.", "structure": {"cell": {"a": 4.043, "b": 3.902, "c": 10.257}, "sites": [["Sc", "1a", 0, 0, 0], ["Sc", "1b", 0, 0.5, 0.2822], ["Sc", "1c", 0.5, 0, 0.5039], ["Sc", "1d", 0.5, 0.5, 0.7775], ["Ga", "1a", 0, 0, 0.7194], ["Ga", "1b", 0, 0.5, 0.5611], ["Ga", "1c", 0.5, 0, 0.2241], ["Al", "1d", 0.5, 0.5, 0.066]], "relaxed_in": "r²SCAN", "before_relaxation": {"source": "a calculated one from the Alexandria database", "space_group": "Pmm2", "cell": {"a": 3.636, "b": 4.129, "c": 10.633}, "sites": [["Sc", "1a", 0, 0, 0], ["Sc", "1b", 0, 0.5, 0.3051], ["Sc", "1c", 0.5, 0, 0.504], ["Sc", "1d", 0.5, 0.5, 0.8011], ["Ga", "1a", 0, 0, 0.7291], ["Ga", "1b", 0, 0.5, 0.5745], ["Ga", "1c", 0.5, 0, 0.231], ["Al", "1d", 0.5, 0.5, 0.0797]]}}, "values": {"formation_energy_eV_per_atom": -0.607, "energy_above_hull_meV_per_atom": 37, "cohesive_energy_eV_per_atom": 4.13, "band_gap_eV": 0.0, "states_at_fermi_level_per_eV_per_atom": 0.7, "unenhanced_sommerfeld_coefficient_mJ_per_K2_per_mol_of_atoms": 1.65, "density_g_per_cm3": 4.27, "volume_Å3_per_atom": 20.23, "magnetic_order": "ferromagnetic", "kind_of_order_is_decided_in_this_method": false, "net_moment_μB_per_formula_unit": 0.72, "dimensions_of_bonding": 3, "is_polar": true, "nearest_neighbours_Å": {"Ga–Al": 2.54, "Ga–Ga": 2.54, "Sc–Ga": 2.86}, "neighbours": {"Sc1": "3 Ga (1 at 2.88 and 2 at 3.06 Å), 4 Al at 2.89 Å and 6 Sc (2 at 3.49 and 4 at 3.62 Å)", "Sc2": "5 Ga (1 at 2.86 and 4 at 2.87 Å), 2 Al at 3.00 Å and 6 Sc (2 at 3.49 and 4 at 3.61 Å)", "Sc3": "7 Ga (5 at 2.87 and 2 at 3.00 Å) and 6 Sc (2 at 3.42 and 4 at 3.61 Å)", "Sc4": "6 Ga (4 at 2.87 and 2 at 3.00 Å), 1 Al at 2.96 Å and 6 Sc (2 at 3.42 and 4 at 3.62 Å)", "Ga1 and Ga2": "2 Ga at 2.54 Å (100° apart) and 7 Sc at 2.86 to 3.00 Å", "Ga3": "2 Al at 2.54 Å (101° apart) and 7 Sc (5 at 2.87 and 2 at 3.06 Å)", "Al": "2 Ga at 2.54 Å (101° apart) and 7 Sc (4 at 2.89, 1 at 2.96 and 2 at 3.00 Å)"}, "shortest_distances_of_other_pairs_Å": {"Al–Al": 3.9}, "lowest_mixture_of_other_formulas": [{"formula": "Sc3Ga2", "space_group": "I4/mcm", "share_of_atoms": 0.521, "formation_energy_eV_per_atom": -0.643, "structure_is_from": "the Materials Project"}, {"formula": "Sc2Ga2Al", "space_group": "P4/mbm", "share_of_atoms": 0.417, "formation_energy_eV_per_atom": -0.663, "structure_is_from": "Alexandria"}, {"formula": "ScAl2", "space_group": "Fd-3m", "share_of_atoms": 0.062, "formation_energy_eV_per_atom": -0.53, "structure_is_from": "the Materials Project"}], "energy_above_that_mixture_meV_per_atom": 37}, "notes_on_the_results": {"notes": ["DFT reaches this structure both by itself and after a learned potential has taken the relaxation's first steps. No distortion of lower symmetry was looked for, except any that an order of spins or orbitals brings, so the crystal may be unstable against one.", "The relaxed crystal is itself among the listed phases, one from Alexandria.", "The magnetic order is undecided, since the lowest states are too close to rank with confidence. DFT often gives a metal weak moments that the real one lacks, so this one's may not be real."]}, "run_times": {"relaxation_and_ground_state": ["The learned potential PET-MAD, first guess at the structure, which DFT may not use (8 atoms): 16 s on 4 vCPUs (Intel Xeon).", "r²SCAN single point, 35 runs (8 atoms): from 11 s (240 k-points, light settings) to 44 s (200 k-points, spin-polarised, light settings) on 4 vCPUs, summing to 14 min.", "r²SCAN single point, 28 runs (spin-polarised): from 11 s (16 atoms, 120 k-points, light settings) to 31 s (16 atoms, 280 k-points) on 16 vCPUs (AMD EPYC), summing to 8.9 min.", "r²SCAN relaxation, 14 runs: from 12 s (8 atoms, 240 k-points, 9 steps) to 60 s (16 atoms, 128 k-points, spin-polarised, 6 steps) on 16 vCPUs (AMD EPYC), summing to 7.3 min.", "r²SCAN single point with band energies (8 atoms, 560 k-points, bands at 261 k-points, spin-polarised): 41 s on 16 vCPUs (AMD EPYC).", "Together these used 5.4 vCPU-hours."]}}